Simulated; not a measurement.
{"formula": "CmCoH4", "space_group": "Cmcm", "property": "refractive index and optical absorption", "method": {"name": "r²SCAN by independent particles, moved to HSE06's gap, without excitons, local fields, phonons or spin–orbit coupling", "program": "dft", "known_error": "We have no test on magnets, and in our tests on 54 other crystals with direct gaps over 1.2 eV, it missed the refractive index measured below the gap by 3% on average."}, "notes": ["HSE06 can open a false gap in a magnetic chalcogenide, pnictide or intermetallic compound of V, Cr, Fe, Co or Ni that is really a metal, or make a real gap far too wide: in one of our tests three times the measured one.", "The onsets share the error of HSE06's gap. We have no test on such magnets, and in our tests on four magnetic dioxides of actinides HSE06 missed the measured gap by 0.3 eV on average.", "The remaining notes are on the crystal's structure and ground state.", "Nearly all the compounds of Cm from which the hull is built are copies of like elements' compounds, so a missing competing phase is likelier than usual.", "r²SCAN can choose the wrong magnetic order, or give one to a crystal that really has none."], "caution": "Some of these results are doubtful; see the notes after them.", "values": {"refractive_index_at_long_wavelengths": 3.06, "electronic_permittivity": 9.34, "refractive_index_at_589_nm": 3.63, "refractive_index_at_589_nm_by_polarisation": {"along a": 3.68, "along b": 3.65, "along c": 3.58}, "birefringence_at_long_wavelengths": 0.115, "birefringence_at_589_nm": 0.101, "abbe_number": null, "onset_of_direct_absorption_at_1_per_μm_eV": 1.71, "onset_above_band_gap_eV": 0.4, "onset_of_direct_absorption_at_10_per_μm_eV": 2.37, "direct_absorption_at_589_nm_per_μm": 3.9, "efficiency_of_an_ideal_solar_cell_0.5_μm_thick_by_direct_absorption_percent": 20.6}, "structure": {"cell": {"a": 3.661, "b": 11.773, "c": 4.834}, "sites": [["Cm", "4c", 0, 0.3673, 0.25], ["Co", "4c", 0, 0.0958, 0.25], ["H", "4a", 0, 0, 0], ["H", "4c", 0, 0.5906, 0.25], ["H", "8f", 0, 0.1932, 0.0046]], "relaxed_in": "r²SCAN", "starting_structure": "a guess, made by putting other elements into another crystal's structure, with its cell estimated from like compounds, by learned potentials and a fit to DFT's volumes"}, "ground_state": {"method": "r²SCAN", "program": "dft", "energy_above_hull_meV_per_atom": 0, "magnetic_order": "antiferromagnetic"}, "notes_on_the_results": {"notes": ["Every transition is moved up by 0.89 eV, which makes the least direct gap 1.58 eV, as in HSE06. The band gap in HSE06 is 1.31 eV, and without phonons nothing is absorbed between the two.", "The transition across r²SCAN's least direct gap is forbidden or nearly so: its Kane energy 2|p|²/m is under 0.01 eV. No transition at that point up to 3.0 eV higher has a mean Kane energy of 1 eV.", "Some polarisation reaches 1 per μm at 1.67 eV, and at 2.15 eV all of them do, a spread of 0.48 eV. By axis, it is first reached at 2.00 eV along a, 1.95 eV along b and 1.67 eV along c.", "Up to 9 eV, the mean ε₂, smoothed by 0.1 eV, has peaks of 11 at 3.6 eV and 6.9 at 7.4 eV.", "Light of 589 nm lies above the direct gap, so the index there is the real part of a complex one, which we haven't tested and which can change fast with the wavelength. The mean index rises by 0.6844 from 656 to 486 nm, for an Abbe number of 3.9, which doesn't count, since the crystal absorbs at or near those wavelengths.", "Sunlight (AM1.5G) offers 35.7 mA/cm² above the band gap of 1.31 eV, of which a film 500 nm thick on a mirror, with no reflection at its front, absorbs 22.4 by direct transitions. With only the radiative loss of a perfect absorber with that gap, a film's efficiency would be 20.6%. That is as uncertain as the absorption near the edge.", "The shift exceeds the gap that it corrects, so the strength of the absorption near the edge is uncertain. Where that absorption is strong, the index is uncertain too, even at long wavelengths. In a magnet one shift for all transitions is crude, and those within an ion's own shell, which colour many such crystals, are missing. Its magnetic order, with its orbitals, has less symmetry than the given structure, and so adds to any difference between polarisations. Domains, or warmth, would average that part out. If p, d or f levels of Cm form a band edge, spin–orbit coupling mixes them, which can brighten a weak or forbidden transition, though not one that parity forbids, and can shrink the spread between polarisations. r²SCAN misplaces the f levels of Cm, so the transitions from or to them are unreliable.", "The order of its spins splits polarisations that the given structure makes alike, so the spread of the onsets is unsure, and the birefringence may owe something to that order.", "The remaining notes are on the crystal's structure and ground state.", "In its magnetic order, a distortion strains the crystal by up to 0.2% and shifts atoms by up to 0.01 Å, which is averaged out in the structure that is given.", "Without a U, the gap in r²SCAN of a compound with moments on an open d shell can be several times too narrow."]}, "run_times": {"this_property": ["HSE06 single point with band energies (24 atoms, 36 k-points, bands at 5 k-points, spin-polarised): 3.0 min on 16 vCPUs (AMD EPYC).", "r²SCAN single point with independent-particle optics, 2 runs (24 atoms, 192 k-points, spin-polarised): 57 s (1 k-point for the optics, 97 empty bands) and 12 min (123 empty bands, k·p interpolation between the k-points) on 16 vCPUs.", "Together these used 4.1 vCPU-hours."]}}